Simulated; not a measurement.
{"formula": "Cu2CdGeTeSe3", "space_group": "Cm", "property": "point defect", "of": {"defect": "Li on Cd's site"}, "method": {"name": "HSE06 supercell at one k-point, with the atoms held where r²SCAN+rVV10 left them after a search in PBEsol, and corrected for its size", "program": "VASP 6.6.1, with our DFT code for the band gap and the permittivities, and pydefect 0.10.1 for the correction"}, "notes": ["Charges from +1 to −1 were calculated, in a supercell of 48 atoms whose images lie 10.8 Å apart. There, at one mean-value k-point, away from Γ, VASP relaxed eight defect structures with PBEsol, and then, with r²SCAN+rVV10, the best at each charge that the defect held. A relaxation stops, often at its first step in the second functional, once it is predicted to gain under 4 meV more in the first or 8 meV in the second, and that gain is counted. One that runs out of steps may have up to 50 meV left. The size correction (after Kumagai and Oba) uses a static permittivity of 12.7 to 13.5 by axis, from our DFT code's perturbation theory with r²SCAN. That functional gives this crystal a direct gap of only 0.16 eV, so the permittivity is a rough one, from a coarse k-mesh that avoids the points of high symmetry.", "Only the nearest neighbours are listed, so longer bonds may be left out.", "A shallow level's depth isn't the hybrid's own, since the model takes its mass and permittivity from the study in r²SCAN.", "The remaining notes are on the crystal's structure and ground state.", "The ground state's two gaps alone don't show whether spin–orbit coupling has inverted the bands.", "r²SCAN+rVV10 puts Cu's and Ag's filled d levels too high, so such a compound's gap is typically 0.6 to 1.1 eV too narrow, and can close."], "caution": "Some of these results are doubtful; see the notes after them.", "values": {"host_band_gap_eV": 0.8, "stable_charges": [0, -1], "transition_levels": [{"charges": "0/-1", "above_valence_band_eV": 0.04, "below_conduction_band_eV": 0.76, "kind": "shallow acceptor"}]}, "structure": {"cell": {"a": 8.29, "b": 8.259, "c": 6.937, "beta": 125.91}, "sites": [["Cu", "4b", 0, 0.2365, 0], ["Cd", "2a", 0.4921, 0, 0.4749], ["Ge", "2a", 0.978, 0, 0.4824], ["Te", "2a", 0.3632, 0, 0.7678], ["Se", "2a", 0.8868, 0, 0.7536], ["Se", "4b", 0.3545, 0.2704, 0.2157]], "relaxed_in": "r²SCAN+rVV10", "starting_structure": "a calculated one from the Open Quantum Materials Database"}, "ground_state": {"method": "r²SCAN+rVV10", "program": "our DFT code", "energy_above_hull_meV_per_atom": 17, "magnetic_order": "none"}, "notes_on_the_results": {"notes": ["VASP then ran HSE06 on two of the defect's structures and on the perfect cell, with the atoms held. Those are the states that were stable in r²SCAN or might become so, and the hybrid hasn't tested any other charge. The valence-band top is the perfect cell's highest level, moved by r²SCAN's step from its k-point to the true top, and the gap of 0.8 eV is HSE06's by our DFT code. These values leave out spin–orbit coupling, which narrows the ground state's gap by 0.07 eV.", "As the Fermi level rises through the gap, the defect's charge goes from 0 to −1. (0/−1) is shallow: no deeper state of its hole was found, and a hydrogen-like model with a calculated band mass of 0.51 free-electron masses binds it by roughly 0.041 eV. No positive state was found to be stable in the gap.", "Counting from the valence-band top, the study from r²SCAN+rVV10's energies, in the same gap, has (0/−1) shallow, about 0.041 eV from the valence-band top by a hydrogen-like model.", "At a charge of −1, it has 3 Se at 2.55 to 2.57 Å and 1 Te at 2.76 Å, where Cd had 3 Se at 2.66 Å and 1 Te at 2.80 Å.", "In HSE06 some of the charge is in a band at a charge of 0, so that state is left out.", "These further numbers aren't settled. A state at a charge of 0 isn't counted, since some of the charge is in a band. If it is counted, then by HSE06's own states, at 0 and −1, (0/−1) lies 0.18 eV above the valence-band top. The energy of so spread a hole depends on the cell. At its one k-point, the perfect crystal's highest filled level lies 0.10 eV below the valence-band top, and the hole gains up to 0.11 eV by exchange with itself."], "on_the_method": {"known_error": "Only two deep acceptors' levels were checked, which were 0.06 and 0.13 eV deeper than measured."}}, "run_times": {"this_property": ["Our DFT code, r²SCAN single point, 2 runs (8 atoms): 12 s (60 k-points) and 26 s (200 k-points) on 4 vCPUs (AMD EPYC).", "Our DFT code, r²SCAN single point with band energies (8 atoms, 128 k-points, bands at 172 k-points): 19 s on 16 vCPUs (AMD EPYC).", "Our DFT code, r²SCAN single point with band energies (8 atoms, 128 k-points, bands at 15 k-points): 20 s on 4 vCPUs (AMD EPYC).", "Our DFT code, HSE06 single point with band energies, 2 runs (8 atoms, 75 k-points): 2.6 min (bands at 5 k-points) and 2.8 min (bands at 3 k-points) on 16 vCPUs (AMD EPYC).", "Our DFT code, HSE06 single point (8 atoms, 75 k-points): 73 s on 16 vCPUs (AMD EPYC).", "Our DFT code, r²SCAN single point with band energies (8 atoms, 100 k-points, bands at 4 k-points): 16 s on 4 vCPUs (AMD EPYC).", "Our DFT code, r²SCAN DFPT permittivity and Born charges with their ground state (8 atoms, 45 k-points): 3.2 min on 16 vCPUs (AMD EPYC).", "Our DFT code, r²SCAN DFPT Γ-point phonons with their ground state (8 atoms, 45 k-points): 16 min on 16 vCPUs (AMD EPYC).", "pydefect, finite-size charge corrections, 8 runs: 2 to 3 s each on 4 vCPUs (AMD EPYC), summing to 21 s.", "Its runs, timed or not, include those on the perfect crystal, and the semilocal search for the defect's structures."]}}